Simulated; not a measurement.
{"formula": "CdGeN2", "space_group": "Pna2_1", "property": "self-trapping of a carrier as a small polaron", "of": {"carrier": "electron"}, "method": {"name": "r²SCAN supercell at one k-point, searched from several distortions in PBEsol, with the carrier's self-interaction avoided by taking its energy from an orbital of the distorted, neutral cell and its forces from a run with a twentieth of it", "program": "VASP 6.6.1, with our DFT code for the permittivities", "known_error": "In 34 cases in oxides and halides, of which only three were free holes, it agreed with measurement on whether a carrier traps itself."}, "notes": ["A starting distortion around a single atom was calculated for Cd and Ge, and for no other element.", "The remaining notes are on the crystal's structure and ground state.", "The gap in r²SCAN is typically 20 to 30% too narrow, by our tests."], "structure": {"cell": {"a": 5.613, "b": 6.891, "c": 5.425}, "sites": [["Cd", "4a", 0.0789, 0.1236, 0], ["Ge", "4a", 0.0662, 0.6254, 0.0033], ["N", "4a", 0.0475, 0.5928, 0.3435], ["N", "4a", 0.1143, 0.1576, 0.4151]], "relaxed_in": "r²SCAN", "starting_structure": "a calculated one from the Materials Project"}, "values": {"trapping_energy_eV": 0.0}, "ground_state": {"method": "r²SCAN", "program": "our DFT code", "energy_above_hull_meV_per_atom": 0, "magnetic_order": "none"}, "notes_on_the_results": {"notes": ["The supercell has 64 atoms, and its images lie 10.4 Å apart. In that cell, at one mean-value k-point, away from Γ, VASP relaxed three starting distortions with PBEsol, in which none bound the electron, and then the likeliest of them with r²SCAN. In r²SCAN, at that k-point, the undistorted cell's lowest empty orbital is 63% on N, 24% on Cd and 13% on Ge, counting only what lies within spheres about the atoms, which would miss much of it if it is s-like.", "No self-trapped electron was found. From the likeliest starting structure it spread too far to count as localised in both functionals, even when the forces that it exerts on the atoms were artificially increased. So the trapping energy is given as 0. A large polaron, wider than the cell, isn't ruled out."]}, "run_times": {"this_property": ["Our DFT code, r²SCAN single point (16 atoms, 48 k-points): 8 s on 4 vCPUs (Intel Xeon 6975P-C).", "Our DFT code, r²SCAN DFPT Γ-point phonons, permittivity and Born charges with their ground state (16 atoms, 120 k-points, further k-points of its own for the field's response): 9 s on one H100 GPU."]}}